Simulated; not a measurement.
{"formula": "Zr2NbMn9", "space_group": "R-3m", "property": "altermagnetism and spin splitting", "method": {"name": "r²SCAN", "program": "dft", "known_error": "Its classing of a given order agreed with a second analysis for all 137 antiferromagnets in our tests, so it is as sure as the calculated order and structure."}, "notes": ["The remaining notes are on the crystal's structure and ground state.", "r²SCAN can give a metal moments that are too large, or that the real one lacks, and can choose the wrong order.", "r²SCAN's large moments on Mn made several metals' volumes over 5% too large in our tests."], "caution": "The crystal's structure or ground state is in some doubt; see the notes after the results.", "values": {"is_altermagnet": false, "largest_spin_moment_within_a_sphere_μB": 3.33}, "structure": {"cell": {"a": 5.153, "c": 24.403}, "sites": [["Zr", "6c", 0, 0, 0.1383], ["Nb", "3a", 0, 0, 0], ["Mn", "3b", 0, 0, 0.5], ["Mn", "6c", 0, 0, 0.3361], ["Mn", "18h", 0.1622, 0.8378, 0.2497]], "relaxed_in": "r²SCAN", "starting_structure": "a calculated one from the Alexandria database"}, "ground_state": {"method": "r²SCAN", "program": "dft", "energy_above_hull_meV_per_atom": 112, "magnetic_order": "antiferromagnetic"}, "notes_on_the_results": {"notes": ["In the calculated order, spins are opposed in all of the Mn2–Mn3 pairs at 2.50 Å and in 2/3 of the Mn3–Mn3 pairs at 2.51 Å. An element's sites are numbered as they come in the structure. The real crystal's pattern can be another.", "It isn't an altermagnet, since a translation takes one spin's atoms to the other's, which makes the two spins' bands the same at every k-point. None of the orders that were searched is one.", "The remaining notes are on the crystal's structure and ground state.", "In its magnetic order, a distortion strains the crystal by up to 1.9% and shifts atoms by up to 0.09 Å, which is averaged out in the structure that is given."]}}